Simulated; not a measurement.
{"formula": "SrPtWO6", "space_group": "P312", "property": "phonon spectrum", "method": {"name": "harmonic phonons by finite displacements in r²SCAN", "program": "The DFT code for the forces and phonopy 4.13 for the dynamical matrices, with our own scripts for the force constants, their interpolation and the sums", "known_error": "In our tests of r²SCAN on insulators without moments, the highest optical frequency at Γ, without any longitudinal shift, was typically 1.3% from the measured one (91 crystals) and the entropy at 298 K 1.2% (62), with nine in ten within about 6 and 4%, but one soft polar mode was 30% too low. Those tests had phonopy's usual interpolation, and not this one, which hasn't been tested against measurement. It's least sure for the softest sound waves, which it can make too stiff or too soft, and so for the displacements, above all in layers, chains or molecules."}, "notes": ["The force constants are from frozen waves at 4 distinct wavevectors, on a superlattice that is at least 10 Å across.", "The LO–TO splitting is from Born charges and ε∞ found by perturbation theory with r²SCAN.", "The sums over the modes are given whether or not the crystal survives to each temperature, and leave out anharmonicity and thermal expansion.", "An instability between the calculated wavevectors could be missed, as could a weak one to a uniform strain.", "The Debye temperature is that of a Debye spectrum with the same mean frequency, and can lie far from the usual one, which rests on the sound waves.", "The values leave out spin–orbit coupling.", "The remaining notes are on the crystal's structure and ground state.", "In our tests on compounds of Rh, Ir, Pd, Pt or Au with oxygen or a halogen, the gap in r²SCAN was typically 30 to 50% narrower than HSE06's, which may itself be too wide.", "With spin–orbit coupling a gap in r²SCAN is usually too narrow, so it needn't be nearer the real one than the gap without."], "structure": {"cell": {"a": 5.254, "c": 5.322}, "sites": [["Sr", "1a", 0, 0, 0], ["Pt", "1d", "1/3", "2/3", 0.5], ["W", "1f", "2/3", "1/3", 0.5], ["O", "6l", 0.3813, 0.0127, 0.2984]], "relaxed_in": "r²SCAN", "starting_structure": "a calculated one from the Alexandria database"}, "values": {"has_imaginary_modes": false, "highest_frequency_cm-1": 768, "optical_frequencies_at_gamma_cm-1": [95, 122, 122, 153, 176, 176, 231, 241, 241, 311, 311, 327, 487, 487, 509, 539, 550, 550, 597, 597, 602, 602, 602, 765], "frequencies_at_zone_boundary_cm-1": {"L": [36, 60, 101, 110, 114, 127, 151, 170, 173, 219, 225, 269, 282, 286, 327, 485, 520, 534, 545, 547, 578, 578, 604, 610, 636, 651, 766], "M": [49, 74, 84, 107, 114, 135, 152, 170, 176, 230, 234, 245, 274, 291, 328, 486, 516, 524, 543, 564, 567, 582, 593, 614, 632, 683, 767], "A": [53, 53, 78, 106, 106, 138, 165, 165, 182, 236, 236, 241, 313, 319, 319, 495, 495, 518, 553, 553, 584, 584, 602, 605, 605, 636, 764]}, "dispersion_cm-1": {"(ζ, 0, 0)": {"ζ = 0": [0, 0, 0, 95, 122, 132, 153, 176, 183, 231, 241, 245, 311, 320, 327, 487, 509, 539, 548, 550, 568, 597, 602, 602, 602, 705, 765], "ζ = 1/4*": [31, 49, 95, 100, 120, 121, 141, 175, 183, 233, 238, 247, 293, 303, 329, 490, 512, 528, 546, 557, 564, 589, 597, 606, 619, 694, 768], "ζ = 1/2": [49, 74, 84, 107, 114, 135, 152, 170, 176, 230, 234, 245, 274, 291, 328, 486, 516, 524, 543, 564, 567, 582, 593, 614, 632, 683, 767]}, "(ζ, ζ, 0)": {"ζ = 0": [0, 0, 0, 95, 122, 132, 153, 176, 183, 231, 241, 245, 311, 320, 327, 487, 509, 539, 548, 550, 568, 597, 602, 602, 602, 705, 765], "ζ = 1/3*": [72, 76, 97, 98, 100, 136, 156, 171, 178, 238, 239, 240, 282, 298, 311, 506, 509, 510, 548, 562, 569, 581, 603, 606, 636, 672, 764], "ζ = 1/2": [49, 74, 84, 107, 114, 135, 152, 170, 176, 230, 234, 245, 274, 291, 328, 486, 516, 524, 543, 564, 567, 582, 593, 614, 632, 683, 767]}, "(0, 0, ζ)": {"ζ = 0": [0, 0, 0, 122, 122, 134, 175, 176, 176, 234, 241, 241, 311, 311, 327, 487, 487, 515, 550, 550, 597, 597, 602, 602, 602, 636, 765], "ζ = 1/4*": [34, 36, 54, 113, 117, 136, 169, 173, 179, 234, 236, 242, 313, 317, 321, 489, 494, 517, 550, 553, 588, 592, 601, 602, 605, 636, 765], "ζ = 1/2": [53, 53, 78, 106, 106, 138, 165, 165, 182, 236, 236, 241, 313, 319, 319, 495, 495, 518, 553, 553, 584, 584, 602, 605, 605, 636, 764]}}, "density_of_states": {"bin_width_cm-1": 40, "percent_of_modes": [1, 7, 10, 7, 8, 7, 4, 7, 3, 0, 0, 0, 8, 9, 10, 10, 3, 1, 0, 4]}, "mean_frequency_cm-1": 360, "mean_frequency_by_element_cm-1": {"Sr": 125, "Pt": 187, "W": 173, "O": 460}, "debye_temperature_of_the_mean_frequency_K": 691, "widest_gap_cm-1": 156, "branch_groups": [{"branches": 9, "range_cm-1": [0, 184], "kinetic_energy_percent": {"Sr": 31, "W": 24, "Pt": 24, "O": 20}}, {"branches": 6, "range_cm-1": [213, 329], "kinetic_energy_percent": {"O": 79}}, {"branches": 11, "range_cm-1": [485, 705], "kinetic_energy_percent": {"O": 95}}, {"branches": 1, "range_cm-1": [763, 768], "kinetic_energy_percent": {"O": 99}}], "zero_point_energy_meV_per_atom": 67.0, "vibrational_free_energy_meV_per_atom": {"50 K": 67, "100 K": 64, "200 K": 54, "298 K": 36, "600 K": -56, "1000 K": -232}, "vibrational_entropy_J_per_K_mol_atoms": {"50 K": 2.1, "100 K": 6.4, "200 K": 14.4, "298 K": 21.1, "600 K": 36.0, "1000 K": 48.1}, "isochoric_heat_capacity_J_per_K_mol_atoms": {"50 K": 3.9, "100 K": 8.5, "200 K": 14.9, "298 K": 18.8, "600 K": 23.0, "1000 K": 24.2}, "isochoric_specific_heat_at_298_K_J_per_g_K": 0.301, "mean_on_site_force_constant_N_per_m": {"Sr": 94, "Pt": 648, "W": 547, "O": 232}, "rms_displacement_along_one_axis_at_298_K_Å": {"Sr": 0.092, "Pt": 0.068, "W": 0.073, "O": 0.094}, "rms_displacement_along_one_axis_at_0_K_Å": {"Sr": 0.042, "Pt": 0.028, "W": 0.029, "O": 0.056}, "rms_displacement_by_axis_at_298_K_Å": {"Sr": {"c": 0.079, "perpendicular to c": 0.098}, "Pt": {"c": 0.078, "perpendicular to c": 0.063}, "W": {"c": 0.084, "perpendicular to c": 0.067}, "O": {"c": 0.102, "perpendicular to c": 0.09}}}, "ground_state": {"method": "r²SCAN", "program": "dft", "energy_above_hull_meV_per_atom": 115, "magnetic_order": "none"}, "notes_on_the_results": {"notes": ["For the interpolation, each force constant, apart from the dipoles' part, which is summed by Ewald's method, is shared among its pair's periodic images, with weights that fall as the seventh power of their distance, and the shares are then adjusted to meet Born and Huang's conditions of rotational invariance and zero stress. That leaves the modes at the superlattice's own wavevectors as they were calculated.", "The optical frequencies at Γ are without the shift of the longitudinal modes, which takes none above the highest.", "The zone's boundary is listed only where a wave doubles the cell. The softest mode there has 34% of its kinetic energy on W, 30% on Sr, 22% on Pt and 14% on O, and moves the atoms mostly perpendicular to c. Sr moves furthest.", "The dispersion's lines are in the reciprocal axes of the conventional cell, and run from Γ up to the wave that doubles the primitive cell. A point with * is interpolated, which is least sure for the lowest branches, and can make a real mode imaginary, or an imaginary one real. At ζ = 0 the longitudinal modes have their shift for that direction."]}, "run_times": {"this_property": ["r²SCAN single point, 13 runs (9 atoms, 6×6×6 k-mesh): 14 to 25 s each on 4 vCPUs (Intel Xeon), summing to 4.8 min.", "r²SCAN single point, 34 runs (18 atoms, 108 k-points): 11 to 26 s each on 16 vCPUs, summing to 8.1 min.", "r²SCAN DFPT permittivity and Born charges with their ground state (9 atoms, 5×5×5 k-mesh, further k-points of its own for the field's response): 9 s on 16 vCPUs (AMD EPYC).", "phonopy, phonon spectrum and thermal properties from given force constants (9 atoms): 3 s on 4 vCPUs (Intel Xeon).", "phonopy, phonon spectrum and thermal properties from given force constants (9 atoms): 22 s on 1 vCPU (Intel Xeon).", "phonopy, phonon density of states from given force constants (9 atoms): 9 s on 1 vCPU (Intel Xeon).", "phonopy, phonon dispersion from given force constants (9 atoms): 1 s on 1 vCPU (Intel Xeon).", "Together these used 2.5 vCPU-hours."]}}